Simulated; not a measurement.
{"formula": "NaLiAg2Cl6", "space_group": "C2/c", "property": "plasma frequency and Fermi velocity", "method": {"name": "r²SCAN+rVV10", "program": "The DFT code and BoltzTraP2 26.3.1", "known_error": "In our tests on 28 metals, its plasma frequencies missed the measured ones by 13% in the median and were mostly too high, most of all in the magnets Fe and FeSn, at 1.7 and 2.6 times the measured."}, "notes": ["The sums over the Fermi surface are at 300 K, without spin–orbit coupling. The plasma frequency is Drude's, unscreened. All electrons are taken to have one mean free path λ, which isn't calculated. Correlations that make electrons heavier are left out."], "caution": "Some of these results are doubtful; see the notes after them.", "structure": {"cell": {"a": 13.172, "b": 7.894, "c": 9.944, "beta": 113}, "sites": [["Na", "4e", 0, 0.2333, 0.25], ["Li", "4e", 0, 0.7195, 0.25], ["Ag", "8f", 0.1677, 0.043, 0.0822], ["Cl", "8f", 0.0045, 0.2196, 0.9877], ["Cl", "8f", 0.1404, 0.4938, 0.3158], ["Cl", "8f", 0.1639, -0.0111, 0.3303]], "relaxed_in": "r²SCAN+rVV10", "starting_structure": "a calculated one from the Alexandria database"}, "values": {"plasma_frequency_eV": 1.74, "rms_fermi_velocity_1e5_m_per_s": 4.28, "resistivity_times_mean_free_path_1e-16_ohm_m2": 78.1, "lowest_plasma_frequency_eV": 0.2, "highest_plasma_frequency_eV": 2.98, "resistivity_times_mean_free_path_along_best_axis_1e-16_ohm_m2": 27.2, "resistivity_times_mean_free_path_along_worst_axis_1e-16_ohm_m2": null}, "ground_state": {"method": "r²SCAN+rVV10", "program": "dft", "energy_above_hull_meV_per_atom": 75, "magnetic_order": "none"}, "notes_on_the_results": {"notes": ["The plasma frequency is 2.98 eV along c, 0.43 normal to the bc plane and 0.20 along b, with a root mean square of 1.74. On their own k-mesh, these sums have 0.15 states per eV and atom at the Fermi level.", "The resistivity times λ is 27.2 × 10⁻¹⁶ Ω m² along c, 798 normal to the bc plane and 2800 along b, with a harmonic mean of 78.1. A product of over 999 isn't given as a value, since it is only rough, and the k-mesh's noise can make it far too low.", "These figures aren't quite converged: between the two densest k-meshes that were used, the lowest, the middle and the highest plasma frequency differ by 0.06, 0.01 and 0.09 eV, and their root mean square by 3%.", "A check of the slopes at some points suggests that the interpolation makes the plasma frequency about 4% too low.", "Its free electrons move almost only along one direction. Such a metal often opens a gap by a Peierls distortion, which needs a larger cell or less symmetry than the relaxation allows.", "The remaining notes are on the crystal's structure and ground state.", "The crystal's relaxation moved far from the starting structure.", "The ground state's bands, in r²SCAN+rVV10, touch or overlap only slightly, and that functional can close a real gap."]}, "run_times": {"this_property": ["r²SCAN+rVV10 single point with band energies, 45 runs (20 atoms, 100 k-points): from 19 s (bands at 55 k-points) to 2.9 min (bands at 770 k-points) on 16 vCPUs, summing to 60 min.", "BoltzTraP2, band interpolation and Boltzmann transport, 5 runs (20 atoms, 4 bands): from 2 s (55 irreducible k-points) to 36 s (2,557 irreducible k-points) on 4 vCPUs (AMD EPYC), summing to 49 s.", "BoltzTraP2, band interpolation and Boltzmann transport, 2 runs (20 atoms, 4 bands): 2.3 min (7,447 irreducible k-points) and 11 min (15,404 irreducible k-points) on 32 vCPUs (AMD EPYC).", "Together these used 23 vCPU-hours."]}}